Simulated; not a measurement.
{"formula": "AgAu5Si", "space_group": "P4/mmm", "property": "Mössbauer parameters", "of": {"nucleus": "197Au"}, "method": {"name": "r²SCAN", "program": "dft", "known_error": "Those of linear gold(I) were 11 to 38% too small, and those of square-planar gold(III) up to 1.9 mm/s off, most of all where the measured one is near zero."}, "notes": ["Spin–orbit coupling is left out, which can move the gradients at and beside Au. In our tests it moved some heavy elements' by next to nothing, and Bi's in Bi₂Se₃ by over half."], "caution": "Some of these results are doubtful; see the notes after them.", "structure": {"cell": {"a": 4.179, "c": 7.059}, "sites": [["Ag", "1a", 0, 0, 0], ["Au", "1c", 0.5, 0.5, 0], ["Au", "4i", 0, 0.5, 0.2924], ["Si", "1b", 0, 0, 0.5]], "relaxed_in": "r²SCAN", "starting_structure": "a calculated one from the Alexandria database"}, "values": {"sites": {"Au1": {"isomer_shift_mm_per_s": null, "quadrupole_splitting_mm_per_s": -0.23, "Vzz_1e21_V_per_m2": -2.14, "asymmetry": 0, "Vzz_axis": "along c"}, "Au2": {"isomer_shift_mm_per_s": null, "quadrupole_splitting_mm_per_s": -0.15}}}, "ground_state": {"method": "r²SCAN", "program": "dft", "energy_above_hull_meV_per_atom": 25, "magnetic_order": "none"}, "notes_on_the_results": {"notes": ["The parameters are for atoms at rest. Velocities are for the γ ray of 77.3 keV. The splitting has the sign of eQVzz, for the ground level's tabulated quadrupole moment Q of +547 mb (Stone, IAEA, INDC(NDS)-0833, 2021). A site's number counts its element's sites in the structure's order.", "At Au1 the isomer shift comes out as −0.72 mm/s.", "At Au1, a coarser mesh of k-points changes the quadrupole splitting by 0.03 mm/s.", "At Au2 the isomer shift comes out as +1.14 mm/s.", "At Au2, a coarser mesh of k-points changes the quadrupole splitting by 0.07 mm/s.", "So its gradient, in 10²¹ V/m², isn't given as a value: Vzz = −1.42 along c and η = 0.02.", "By Löwdin's projections in the DFT code, Au1's d orbitals hold 9.81 electrons, and dxy + dx²−y² − (dxz + dyz)/2 − dz² is +0.01, with z along the axis of Vzz; Au2's d orbitals hold 9.69 electrons, and dxy + dx²−y² − (dxz + dyz)/2 − dz² is +0.01, with z along the axis of Vzz. These counts move charge from anions to cations, so they compare only between sites with like neighbours, and to about 0.03 electron. A positive imbalance makes Vzz more positive, but uneven p orbitals, which aren't counted, often outweigh it.", "The isomer shift is against a source in Pt, from the density at the nucleus by a straight line that is fitted to the measured shifts of 12 sites. It misses those by nearly a fifth of their range, so the shift isn't given as a value.", "The remaining notes are on the crystal's structure and ground state.", "Another structure of this formula, one from OQMD in space group P4/mmm too but with its atoms arranged differently, lies 19 meV per atom below the crystal."]}, "run_times": {"this_property": ["r²SCAN single point with electric field gradients (7 atoms, 3,136 k-points): 95 s on 4 vCPUs (Intel Xeon).", "r²SCAN single point with electric field gradients on a coarser k-mesh as a check (7 atoms, 1,452 k-points): 27 s on 4 vCPUs (Intel Xeon).", "r²SCAN single point (7 atoms, 720 k-points): 14 s on 4 vCPUs (AMD EPYC).", "Together these used 9.1 vCPU-minutes."]}}